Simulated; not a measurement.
{"formula": "KYPo2", "space_group": "R-3m", "property": "Bader charges", "method": {"name": "r²SCAN+rVV10, with Bader's analysis of the density", "program": "our DFT code", "known_error": "In our tests on over 100 crystals, our DFT code's and VASP's mean charges of an element differed by 0.01 e in the median, and by about 0.3 e at most, in perchlorates, where our DFT code's match a calculation with all the electrons."}, "notes": ["A Bader charge is not an oxidation state: in a salt it's usually smaller, and in an alloy it also counts how the atoms share the space.", "Our own script averages the atoms' charges, and gives any maximum of the density on a bond between two like atoms of a non-metal or metalloid to those atoms.", "The values leave out spin–orbit coupling.", "The remaining notes are on the crystal's structure and ground state.", "Nearly all the compounds of Po from which the hull is built are copies of like elements' compounds, so a missing competing phase is likelier than usual.", "Without spin–orbit coupling, the gap in r²SCAN+rVV10 of a compound of Pb, Bi or Po can be far wider than the real one, as it is in PbTe and Bi₂Te₃.", "With spin–orbit coupling a gap in r²SCAN+rVV10 is usually too narrow, so it needn't be nearer the real one than the gap without."], "values": {"mean_charges_e": {"K": 0.78, "Y": 1.82, "Po": -1.3}, "mean_basin_volumes_Å3": {"K": 22.7, "Y": 17.4, "Po": 54.6}}, "structure": {"cell": {"a": 4.561, "c": 24.873}, "sites": [["K", "3a", 0, 0, 0], ["Y", "3b", 0, 0, 0.5], ["Po", "6c", 0, 0, 0.2381]], "relaxed_in": "r²SCAN+rVV10", "starting_structure": "a guess, made by putting other elements into another crystal's structure, with its cell estimated from like compounds, by learned potentials and a fit to DFT's volumes"}, "ground_state": {"method": "r²SCAN+rVV10", "program": "our DFT code", "energy_above_hull_meV_per_atom": 0, "magnetic_order": "none"}, "run_times": {"this_property": ["Our DFT code, r²SCAN+rVV10 single point with Bader charges (4 atoms, 256 k-points): 20 s on 4 vCPUs (Intel Xeon)."]}}